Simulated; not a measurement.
{"formula": "Rb2PaSnTe4", "space_group": "P2/m", "property": "electric field gradients and quadrupole couplings", "method": {"name": "r²SCAN+rVV10", "program": "dft", "known_error": "In our tests on 74 crystals, none a known magnet or with a U, 83 quadrupole couplings lay typically 10% from the measured ones, but small ones can be far off, and in four salts with nearly degenerate d orbitals Fe's Mössbauer splittings were mostly 1.6 to 3 times too large."}, "notes": ["The gradients are for atoms at rest. Vzz is the tensor's principal value of largest size. A coupling is the size of eQVzz/h, for the isotope's tabulated quadrupole moment Q (Stone, IAEA, INDC(NDS)-0833, 2021). A site's number counts its element's sites in the structure's order.", "Spin–orbit coupling is left out, which can move the gradients at and beside Pa, Sn and Te. In our tests it moved some heavy elements' by next to nothing, and Bi's in Bi₂Se₃ by over half.", "The gradients are those of the magnetic state, whose order, uneven filling of the orbitals or slight distortion can give a site a gradient or an asymmetry that the structure's symmetry forbids. Where it makes a site's atoms differ, the largest is given. An NQR line leaves out the hyperfine field of that order, which would split it.", "The remaining notes are on the crystal's structure and ground state.", "Few compounds of Pa have been made, so a missing competing phase is likelier than usual.", "A partly filled 5f shell has several states in r²SCAN, and a calculation can end in one that is up to 0.1 eV per atom above the lowest, with another gap and another ranking of the magnetic orders.", "With spin–orbit coupling a gap in r²SCAN+rVV10 is usually too narrow, so it needn't be nearer the real one than the gap without.", "r²SCAN+rVV10 can choose the wrong magnetic order, or give one to a crystal that really has none."], "caution": "The crystal's structure or ground state is in some doubt; see the notes after the results.", "structure": {"cell": {"a": 8.071, "b": 4.546, "c": 8.708, "beta": 106.74}, "sites": [["Rb", "1a", 0, 0, 0], ["Rb", "1e", 0.5, 0.5, 0], ["Pa", "1f", 0, 0.5, 0.5], ["Sn", "1g", 0.5, 0, 0.5], ["Te", "2m", 0.229, 0, 0.7025], ["Te", "2n", 0.2542, 0.5, 0.2985]], "relaxed_in": "r²SCAN+rVV10", "starting_structure": "a calculated one from the Alexandria database"}, "values": {"sites": {"Rb1": {"Vzz_1e21_V_per_m2": -3.37, "asymmetry": 0.03, "Vzz_axis": "at 48° to its shortest bond (to Te)", "isotope": "87Rb", "quadrupole_coupling_size_MHz": 10.9, "highest_NQR_line_MHz": 5.43}, "Rb2": {"Vzz_1e21_V_per_m2": -2.75, "asymmetry": 0.24, "Vzz_axis": "at 46° to its shortest bond (to Te)", "isotope": "87Rb", "quadrupole_coupling_size_MHz": 8.89, "highest_NQR_line_MHz": 4.49}, "Pa": {"Vzz_1e21_V_per_m2": null}, "Sn": {"Vzz_1e21_V_per_m2": 2.95, "asymmetry": 0.07}, "Te1": {"Vzz_1e21_V_per_m2": 11.8, "asymmetry": 0.27}, "Te2": {"Vzz_1e21_V_per_m2": -13.1, "asymmetry": 0.11}}}, "ground_state": {"method": "r²SCAN+rVV10", "program": "dft", "energy_above_hull_meV_per_atom": 11, "magnetic_order": "ferromagnetic", "kind_of_order_is_decided_in_this_method": false}, "notes_on_the_results": {"notes": ["In 10²¹ V/m², Vzz comes out as −10.2 (asymmetry 0.61) at Pa. That isn't given as a value, since the f shell may be partly filled, and this calculation can't be relied on for which of its orbitals are filled.", "The remaining notes are on the crystal's structure and ground state.", "The ground state's moments on protactinium are the spins alone, without the orbital moments that spin–orbit coupling brings. The real moments on protactinium, and their order, may be quite different, or they may vanish.", "The magnetic order is undecided, since the lowest states are too close to rank with confidence.", "The gap depends on the order: in r²SCAN+rVV10 and on the same k-points, another state, with opposed spins and no net moment, has a gap that is 0.08 eV wider.", "In r²SCAN+rVV10, a gap as narrow as this crystal's is often half the real one, or less."]}, "run_times": {"this_property": ["r²SCAN+rVV10 single point with electric field gradients (8 atoms, 128 k-points, spin-polarised): 96 s on 16 vCPUs (Intel Xeon)."]}}